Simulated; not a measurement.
{"material": "Zn₀.₀₆₂₅Cd₀.₉₃₇₅S₀.₀₆₂₅Se₀.₉₃₇₅/In₀.₁₈₇₅Ga₀.₈₁₂₅Sb on AlSb(110)", "family": "junctions between semiconductors of different families", "design": {"substrate": "AlSb", "face": "110", "first": "Zn0.0625Cd0.9375S0.0625Se0.9375", "second": "In0.1875Ga0.8125Sb"}, "junction": "Zn₀.₀₆₂₅Cd₀.₉₃₇₅S₀.₀₆₂₅Se₀.₉₃₇₅/In₀.₁₈₇₅Ga₀.₈₁₂₅Sb on AlSb(110)", "substrate": "AlSb", "face": "110", "method": "VASP. Each layer is strained to the substrate's lattice and relaxed in r²SCAN+rVV10. Its band edges are HSE06's, plus the shift that spin–orbit coupling gives the valence edge in r²SCAN. A superlattice of the two, relaxed in r²SCAN, lines them up. An alloy's conduction edge is the centre of its lowest unfolded valley. Its valence edge comes from the centre of its cell's three top levels, split again by the standard three-band formula, with its parents' calculated splitting under this strain and the cell's own strength of spin–orbit coupling.", "check_against_measurements": {"summary": "Against 14 measured junctions between families, the barrier for holes missed by 0.38 eV on average and by up to 0.75. Ten have germanium or its tin alloy as one side, six of them from one laboratory, and all ten steps came out too large in size. Only two join a III–V to a II–VI, and both came out about 0.2 eV too small. The other two, with silicon and copper chloride, came out 0.6 eV too small, and silicon-rich layers were left out of these rules after that was seen. Ten were measured on (001), where the offset depends on the interface's make-up, and all were calculated on (110). Barriers for electrons missed by 0.34 on average, their changes were no better than predicting none, and the gaps weren't scored.", "properties": {"barrier for holes": {"bar": "missed, with values 0.38 eV off on average against a bar of 0.34, though its error in a change is 0.17 where predicting no change has 0.49", "least_change_taken_as_resolved": "0.65 eV"}}, "failed": {"barrier for electrons": "an error in a change of 0.34 eV, against a bar of 0.17 and 0.33 for predicting no change"}}, "limits": "The atoms are at rest and the interfaces abrupt. Each layer is taken as coherent and uniform, whether or not it could be grown so. This method's gaps are mostly too small, by up to about 0.3 eV in cubic III–V compounds, 0.5 in cubic II–VI ones and 0.9 in ZnO, so it can close a narrow gap that is really open. Real interfaces between families mix and dope each other, which is left out. Against the centre of the top levels in cells of 256 atoms, in r²SCAN without spin–orbit coupling, an alloy's valence edge was mostly within 0.04 eV, but up to 0.12 too low in alloys of very unlike anions, whose highest, partly localised level lay up to 0.18 above it. The small cell also mixes the valleys, so the conduction edge can lie 0.3 eV above the cell's lowest level, and is then uncertain by about 0.1.", "definition": "A barrier is the step in energy that a carrier meets in passing from the first layer into the second, as the mean of the superlattice's two interfaces. For electrons it is the second layer's conduction edge less the first's, and for holes the first layer's valence edge less the second's.", "barriers_eV": {"HSE06": {"electrons": 0.53, "holes": -1.336}, "HSE06 with spin–orbit coupling": {"electrons": 0.53, "holes": -1.477}}, "alignment_as_calculated": "of type III (a broken gap), with electrons in the first layer and holes in the second, whose edges overlap by 0.13 eV (within the method's error of touching), though its smaller barrier is near enough to zero for the method's error to change the type", "first_layer": {"material": "Zn0.0625Cd0.9375S0.0625Se0.9375", "cell": "one special quasirandom structure of 32 atoms", "unstrained_a_by_Vegards_law_A": 6.07, "mean_strain_in_plane_percent": 1.57, "strain_along_growth_axis_percent": -1.57, "mean_tensile_stress_in_plane_GPa": 1.3, "mean_bond_lengths_A": {"Cd–S": 2.566, "Cd–Se": 2.66, "Zn–Se": 2.49}, "band_gap_eV": {"HSE06": 1.423, "HSE06 with spin–orbit coupling": 1.345}, "HSE06_valleys_above_conduction_edge_eV": {"Γ": [0.0], "L": [1.76, 1.76, 1.94, 1.94], "X": [2.47, 2.47, 2.42], "Δ": [2.58, 2.58, 2.53]}, "splitting_of_top_two_valence_bands_from_its_parents_under_this_strain_eV": 0.105, "small_cells_own_highest_level_above_the_valence_edge_eV": 0.003, "structure_before_relaxing": {"cell_A": [[8.719, 0.0, 0.0], [0.0, 12.33, 0.0], [0.0, 0.0, 8.505]], "symbols": ["Zn", "Se", "Cd", "S", "Cd", "Se", "Cd", "Se", "Cd", "Se", "Cd", "Se", "Cd", "Se", "Cd", "Se", "Cd", "Se", "Cd", "Se", "Cd", "Se", "Cd", "Se", "Cd", "Se", "Cd", "Se", "Cd", "Se", "Cd", "Se"], "positions_A": [[0.0, 0.0, 1.063], [0.0, 1.541, 3.189], [2.18, 3.082, 3.189], [2.18, 4.624, 1.063], [0.0, 0.0, 5.315], [0.0, 1.541, 7.442], [2.18, 3.082, 7.442], [2.18, 4.624, 5.315], [0.0, 6.165, 1.063], [0.0, 7.706, 3.189], [2.18, 9.248, 3.189], [2.18, 10.789, 1.063], [0.0, 6.165, 5.315], [0.0, 7.706, 7.442], [2.18, 9.248, 7.442], [2.18, 10.789, 5.315], [4.359, 0.0, 1.063], [4.359, 1.541, 3.189], [6.539, 3.082, 3.189], [6.539, 4.624, 1.063], [4.359, 0.0, 5.315], [4.359, 1.541, 7.442], [6.539, 3.082, 7.442], [6.539, 4.624, 5.315], [4.359, 6.165, 1.063], [4.359, 7.706, 3.189], [6.539, 9.248, 3.189], [6.539, 10.789, 1.063], [4.359, 6.165, 5.315], [4.359, 7.706, 7.442], [6.539, 9.248, 7.442], [6.539, 10.789, 5.315]]}, "structure_after_relaxing": {"cell_A": [[8.719, 0.0, 0.0], [0.0, 12.33, 0.0], [0.0, 0.0, 8.45]], "symbols": ["Zn", "Se", "Cd", "S", "Cd", "Se", "Cd", "Se", "Cd", "Se", "Cd", "Se", "Cd", "Se", "Cd", "Se", "Cd", "Se", "Cd", "Se", "Cd", "Se", "Cd", "Se", "Cd", "Se", "Cd", "Se", "Cd", "Se", "Cd", "Se"], "positions_A": [[0.002, 0.005, 1.058], [0.014, 1.473, 3.056], [2.153, 3.082, 3.095], [2.178, 4.633, 1.056], [0.004, -0.0, 5.282], [0.014, 1.472, 7.509], [2.153, 3.081, 7.467], [2.174, 4.605, 5.281], [0.062, 6.087, 1.056], [0.008, 7.708, 3.152], [2.161, 9.262, 3.136], [2.061, 10.918, 1.056], [0.002, 6.137, 5.281], [0.008, 7.708, 7.41], [2.161, 9.262, 7.426], [2.18, 10.81, 5.281], [4.361, -0.031, 1.056], [4.345, 1.575, 3.159], [6.566, 3.027, 3.147], [6.538, 4.649, 1.056], [4.355, -0.005, 5.281], [4.345, 1.575, 7.402], [6.566, 3.026, 7.415], [6.545, 4.609, 5.281], [4.294, 6.096, 1.056], [4.352, 7.741, 3.143], [6.558, 9.25, 3.13], [6.661, 10.918, 1.056], [4.357, 6.151, 5.281], [4.352, 7.741, 7.418], [6.558, 9.25, 7.432], [6.538, 10.806, 5.281]]}}, "second_layer": {"material": "In0.1875Ga0.8125Sb", "cell": "one special quasirandom structure of 32 atoms", "unstrained_a_by_Vegards_law_A": 6.187, "mean_strain_in_plane_percent": -0.36, "strain_along_growth_axis_percent": 0.26, "mean_tensile_stress_in_plane_GPa": -0.4, "mean_bond_lengths_A": {"Ga–Sb": 2.651, "In–Sb": 2.784}, "band_gap_eV": {"HSE06": 0.617, "HSE06 with spin–orbit coupling": 0.398}, "HSE06_valleys_above_conduction_edge_eV": {"Γ": [0.0], "L": [0.35, 0.35, 0.31, 0.31], "Δ": [0.79, 0.79, 0.71], "X": [0.86, 0.86, 0.78]}, "splitting_of_top_two_valence_bands_from_its_parents_under_this_strain_eV": 0.029, "small_cells_own_highest_level_above_the_valence_edge_eV": 0.006, "structure_before_relaxing": {"cell_A": [[8.719, 0.0, 0.0], [0.0, 12.33, 0.0], [0.0, 0.0, 8.768]], "symbols": ["In", "Sb", "Ga", "Sb", "Ga", "Sb", "Ga", "Sb", "In", "Sb", "Ga", "Sb", "Ga", "Sb", "Ga", "Sb", "Ga", "Sb", "Ga", "Sb", "Ga", "Sb", "Ga", "Sb", "In", "Sb", "Ga", "Sb", "Ga", "Sb", "Ga", "Sb"], "positions_A": [[0.0, 0.0, 1.096], [0.0, 1.541, 3.288], [2.18, 3.082, 3.288], [2.18, 4.624, 1.096], [0.0, 0.0, 5.48], [0.0, 1.541, 7.672], [2.18, 3.082, 7.672], [2.18, 4.624, 5.48], [0.0, 6.165, 1.096], [0.0, 7.706, 3.288], [2.18, 9.248, 3.288], [2.18, 10.789, 1.096], [0.0, 6.165, 5.48], [0.0, 7.706, 7.672], [2.18, 9.248, 7.672], [2.18, 10.789, 5.48], [4.359, 0.0, 1.096], [4.359, 1.541, 3.288], [6.539, 3.082, 3.288], [6.539, 4.624, 1.096], [4.359, 0.0, 5.48], [4.359, 1.541, 7.672], [6.539, 3.082, 7.672], [6.539, 4.624, 5.48], [4.359, 6.165, 1.096], [4.359, 7.706, 3.288], [6.539, 9.248, 3.288], [6.539, 10.789, 1.096], [4.359, 6.165, 5.48], [4.359, 7.706, 7.672], [6.539, 9.248, 7.672], [6.539, 10.789, 5.48]]}, "structure_after_relaxing": {"cell_A": [[8.719, 0.0, 0.0], [0.0, 12.33, 0.0], [0.0, 0.0, 8.772]], "symbols": ["In", "Sb", "Ga", "Sb", "Ga", "Sb", "Ga", "Sb", "In", "Sb", "Ga", "Sb", "Ga", "Sb", "Ga", "Sb", "Ga", "Sb", "Ga", "Sb", "Ga", "Sb", "Ga", "Sb", "In", "Sb", "Ga", "Sb", "Ga", "Sb", "Ga", "Sb"], "positions_A": [[0.0, 0.005, 1.097], [0.0, 1.592, 3.392], [2.198, 3.06, 3.343], [2.18, 4.455, 1.097], [-0.0, 0.006, 5.483], [-0.0, 1.592, 7.574], [2.198, 3.06, 7.623], [2.194, 4.648, 5.483], [0.0, 6.169, 1.097], [-0.0, 7.782, 3.376], [2.194, 9.277, 3.338], [2.264, 10.709, 1.096], [-0.0, 6.175, 5.483], [0.0, 7.782, 7.59], [2.194, 9.277, 7.627], [2.18, 10.835, 5.483], [4.359, -0.006, 1.097], [4.359, 1.511, 3.305], [6.521, 3.06, 3.342], [6.539, 4.455, 1.096], [4.359, 0.004, 5.483], [4.359, 1.511, 7.661], [6.52, 3.06, 7.623], [6.525, 4.648, 5.483], [4.359, 6.168, 1.097], [4.359, 7.759, 3.39], [6.524, 9.277, 3.338], [6.455, 10.709, 1.097], [4.359, 6.171, 5.483], [4.359, 7.759, 7.576], [6.524, 9.277, 7.627], [6.539, 10.835, 5.483]]}}, "superlattice_before_relaxing": {"cell_A": [[8.719, 0.0, 0.0], [0.0, 12.33, 0.0], [0.0, 0.0, 34.444]], "symbols": ["Zn", "Se", "Cd", "S", "Cd", "Se", "Cd", "Se", "Cd", "Se", "Cd", "Se", "Cd", "Se", "Cd", "Se", "Cd", "Se", "Cd", "Se", "Cd", "Se", "Cd", "Se", "Cd", "Se", "Cd", "Se", "Cd", "Se", "Cd", "Se", "Zn", "Se", "Cd", "S", "Cd", "Se", "Cd", "Se", "Cd", "Se", "Cd", "Se", "Cd", "Se", "Cd", "Se", "Cd", "Se", "Cd", "Se", "Cd", "Se", "Cd", "Se", "Cd", "Se", "Cd", "Se", "Cd", "Se", "Cd", "Se", "In", "Sb", "Ga", "Sb", "Ga", "Sb", "Ga", "Sb", "In", "Sb", "Ga", "Sb", "Ga", "Sb", "Ga", "Sb", "Ga", "Sb", "Ga", "Sb", "Ga", "Sb", "Ga", "Sb", "In", "Sb", "Ga", "Sb", "Ga", "Sb", "Ga", "Sb", "In", "Sb", "Ga", "Sb", "Ga", "Sb", "Ga", "Sb", "In", "Sb", "Ga", "Sb", "Ga", "Sb", "Ga", "Sb", "Ga", "Sb", "Ga", "Sb", "Ga", "Sb", "Ga", "Sb", "In", "Sb", "Ga", "Sb", "Ga", "Sb", "Ga", "Sb"], "positions_A": [[0.002, 0.005, 1.058], [0.014, 1.473, 3.056], [2.153, 3.082, 3.095], [2.178, 4.633, 1.056], [0.004, 12.33, 5.282], [0.014, 1.472, 7.509], [2.153, 3.081, 7.467], [2.174, 4.605, 5.281], [0.062, 6.087, 1.056], [0.008, 7.708, 3.152], [2.161, 9.262, 3.136], [2.061, 10.918, 1.056], [0.002, 6.137, 5.281], [0.008, 7.708, 7.41], [2.161, 9.262, 7.426], [2.18, 10.81, 5.281], [4.361, 12.299, 1.056], [4.345, 1.575, 3.159], [6.566, 3.027, 3.147], [6.538, 4.649, 1.056], [4.355, 12.325, 5.281], [4.345, 1.575, 7.402], [6.566, 3.026, 7.415], [6.545, 4.609, 5.281], [4.294, 6.096, 1.056], [4.352, 7.741, 3.143], [6.558, 9.25, 3.13], [6.661, 10.918, 1.056], [4.357, 6.151, 5.281], [4.352, 7.741, 7.418], [6.558, 9.25, 7.432], [6.538, 10.806, 5.281], [0.002, 0.005, 9.508], [0.014, 1.473, 11.505], [2.153, 3.082, 11.544], [2.178, 4.633, 9.505], [0.004, 12.33, 13.731], [0.014, 1.472, 15.958], [2.153, 3.081, 15.917], [2.174, 4.605, 13.731], [0.062, 6.087, 9.505], [0.008, 7.708, 11.601], [2.161, 9.262, 11.586], [2.061, 10.918, 9.506], [0.002, 6.137, 13.73], [0.008, 7.708, 15.859], [2.161, 9.262, 15.876], [2.18, 10.81, 13.73], [4.361, 12.299, 9.506], [4.345, 1.575, 11.609], [6.566, 3.027, 11.596], [6.538, 4.649, 9.505], [4.355, 12.325, 13.73], [4.345, 1.575, 15.852], [6.566, 3.026, 15.864], [6.545, 4.609, 13.73], [4.294, 6.096, 9.505], [4.352, 7.741, 11.593], [6.558, 9.25, 11.579], [6.661, 10.918, 9.506], [4.357, 6.151, 13.73], [4.352, 7.741, 15.868], [6.558, 9.25, 15.882], [6.538, 10.806, 13.73], [0.0, 0.005, 17.996], [0.0, 1.592, 20.291], [2.198, 3.06, 20.242], [2.18, 4.455, 17.996], [8.719, 0.006, 22.382], [8.719, 1.592, 24.473], [2.198, 3.06, 24.522], [2.194, 4.648, 22.382], [0.0, 6.169, 17.996], [8.719, 7.782, 20.275], [2.194, 9.277, 20.237], [2.264, 10.709, 17.996], [8.719, 6.175, 22.382], [0.0, 7.782, 24.489], [2.194, 9.277, 24.526], [2.18, 10.835, 22.382], [4.359, 12.324, 17.996], [4.359, 1.511, 20.204], [6.521, 3.06, 20.242], [6.539, 4.455, 17.996], [4.359, 0.004, 22.382], [4.359, 1.511, 24.56], [6.52, 3.06, 24.522], [6.525, 4.648, 22.382], [4.359, 6.168, 17.996], [4.359, 7.759, 20.289], [6.524, 9.277, 20.238], [6.455, 10.709, 17.996], [4.359, 6.171, 22.382], [4.359, 7.759, 24.475], [6.524, 9.277, 24.527], [6.539, 10.835, 22.382], [0.0, 0.005, 26.768], [0.0, 1.592, 29.063], [2.198, 3.06, 29.015], [2.18, 4.455, 26.768], [8.719, 0.006, 31.155], [8.719, 1.592, 33.246], [2.198, 3.06, 33.295], [2.194, 4.648, 31.155], [0.0, 6.169, 26.768], [8.719, 7.782, 29.048], [2.194, 9.277, 29.01], [2.264, 10.709, 26.768], [8.719, 6.175, 31.155], [0.0, 7.782, 33.261], [2.194, 9.277, 33.299], [2.18, 10.835, 31.154], [4.359, 12.324, 26.768], [4.359, 1.511, 28.977], [6.521, 3.06, 29.014], [6.539, 4.455, 26.768], [4.359, 0.004, 31.154], [4.359, 1.511, 33.332], [6.52, 3.06, 33.294], [6.525, 4.648, 31.154], [4.359, 6.168, 26.768], [4.359, 7.759, 29.061], [6.524, 9.277, 29.01], [6.455, 10.709, 26.768], [4.359, 6.171, 31.155], [4.359, 7.759, 33.248], [6.524, 9.277, 33.299], [6.539, 10.835, 31.155]]}, "superlattice_after_relaxing": {"cell_A": [[8.719, 0.0, 0.0], [0.0, 12.33, 0.0], [0.0, 0.0, 34.444]], "symbols": ["Zn", "Se", "Cd", "S", "Cd", "Se", "Cd", "Se", "Cd", "Se", "Cd", "Se", "Cd", "Se", "Cd", "Se", "Cd", "Se", "Cd", "Se", "Cd", "Se", "Cd", "Se", "Cd", "Se", "Cd", "Se", "Cd", "Se", "Cd", "Se", "Zn", "Se", "Cd", "S", "Cd", "Se", "Cd", "Se", "Cd", "Se", "Cd", "Se", "Cd", "Se", "Cd", "Se", "Cd", "Se", "Cd", "Se", "Cd", "Se", "Cd", "Se", "Cd", "Se", "Cd", "Se", "Cd", "Se", "Cd", "Se", "In", "Sb", "Ga", "Sb", "Ga", "Sb", "Ga", "Sb", "In", "Sb", "Ga", "Sb", "Ga", "Sb", "Ga", "Sb", "Ga", "Sb", "Ga", "Sb", "Ga", "Sb", "Ga", "Sb", "In", "Sb", "Ga", "Sb", "Ga", "Sb", "Ga", "Sb", "In", "Sb", "Ga", "Sb", "Ga", "Sb", "Ga", "Sb", "In", "Sb", "Ga", "Sb", "Ga", "Sb", "Ga", "Sb", "Ga", "Sb", "Ga", "Sb", "Ga", "Sb", "Ga", "Sb", "In", "Sb", "Ga", "Sb", "Ga", "Sb", "Ga", "Sb"], "positions_A": [[0.002, -0.09, 0.975], [0.012, 1.282, 3.043], [2.158, 2.874, 3.004], [2.179, 4.46, 0.946], [0.001, 12.126, 5.255], [0.011, 1.283, 7.455], [2.154, 2.884, 7.377], [2.173, 4.408, 5.19], [0.07, 6.002, 0.93], [0.009, 7.511, 3.126], [2.163, 9.059, 3.041], [2.065, 10.763, 0.952], [0.001, 5.942, 5.255], [0.008, 7.516, 7.377], [2.16, 9.074, 7.346], [2.179, 10.613, 5.191], [4.363, 12.228, 0.92], [4.345, 1.373, 3.135], [6.559, 2.825, 3.056], [6.536, 4.5, 0.965], [4.355, 12.126, 5.263], [4.346, 1.374, 7.385], [6.562, 2.835, 7.339], [6.545, 4.411, 5.196], [4.284, 6.008, 0.953], [4.351, 7.545, 3.135], [6.556, 9.041, 3.041], [6.657, 10.76, 0.964], [4.358, 5.95, 5.259], [4.351, 7.553, 7.376], [6.558, 9.059, 7.353], [6.536, 10.607, 5.193], [0.002, -0.197, 9.442], [0.014, 1.283, 11.418], [2.158, 2.879, 11.455], [2.179, 4.435, 9.422], [0.001, 12.103, 13.613], [-0.001, 1.403, 15.727], [2.2, 2.922, 15.851], [2.18, 4.407, 13.634], [0.063, 5.891, 9.477], [0.01, 7.498, 11.585], [2.156, 9.063, 11.519], [2.062, 10.721, 9.439], [-0.001, 5.923, 13.727], [-0.002, 7.622, 15.79], [2.202, 9.154, 15.892], [2.18, 10.608, 13.669], [4.362, 12.108, 9.505], [4.345, 1.368, 11.629], [6.562, 2.824, 11.524], [6.536, 4.452, 9.438], [4.358, 12.104, 13.757], [4.359, 1.318, 15.948], [6.518, 2.92, 15.875], [6.537, 4.406, 13.663], [4.292, 5.9, 9.455], [4.349, 7.549, 11.535], [6.562, 9.04, 11.501], [6.66, 10.721, 9.436], [4.359, 5.928, 13.645], [4.361, 7.574, 15.751], [6.516, 9.163, 15.88], [6.538, 10.605, 13.646], [0.0, 0.118, 18.06], [-0.0, 1.798, 20.307], [2.198, 3.275, 20.325], [2.18, 4.59, 18.053], [8.719, 0.206, 22.409], [8.719, 1.782, 24.519], [2.195, 3.254, 24.606], [2.193, 4.843, 22.468], [0.002, 6.284, 18.082], [8.719, 7.982, 20.305], [2.189, 9.483, 20.336], [2.267, 10.846, 18.086], [8.719, 6.367, 22.411], [0.0, 7.975, 24.52], [2.192, 9.47, 24.604], [2.179, 11.033, 22.47], [4.359, 12.429, 18.126], [4.36, 1.723, 20.254], [6.521, 3.274, 20.329], [6.539, 4.595, 18.065], [4.359, 0.2, 22.421], [4.359, 1.71, 24.596], [6.524, 3.252, 24.598], [6.526, 4.844, 22.467], [4.358, 6.283, 18.072], [4.359, 7.964, 20.314], [6.529, 9.483, 20.334], [6.451, 10.847, 18.082], [4.359, 6.367, 22.412], [4.359, 7.953, 24.517], [6.526, 9.469, 24.608], [6.54, 11.032, 22.471], [0.0, 0.203, 26.829], [-0.001, 1.788, 29.134], [2.205, 3.249, 29.1], [2.179, 4.648, 26.851], [8.722, 0.222, 31.243], [8.726, 1.654, 33.447], [2.154, 3.226, 33.365], [2.182, 4.85, 31.237], [0.001, 6.361, 26.795], [8.718, 7.988, 29.061], [2.201, 9.467, 29.068], [2.265, 10.906, 26.835], [8.72, 6.386, 31.154], [0.01, 7.865, 33.325], [2.155, 9.409, 33.303], [2.177, 11.032, 31.208], [4.36, 12.517, 26.79], [4.362, 1.697, 28.988], [6.516, 3.254, 29.083], [6.541, 4.649, 26.838], [4.356, 0.214, 31.166], [4.352, 1.743, 33.302], [6.565, 3.189, 33.305], [6.537, 4.851, 31.216], [4.36, 6.361, 26.814], [4.361, 7.94, 29.119], [6.518, 9.473, 29.081], [6.454, 10.905, 26.841], [4.359, 6.392, 31.249], [4.351, 7.924, 33.392], [6.565, 9.393, 33.324], [6.542, 11.031, 31.23]]}, "run_times": ["r²SCAN+rVV10 relaxation of a strained layer in VASP, 2 runs (32 atoms): 2,732 to 4,703 s each on 16 vCPUs (AMD EPYC).", "r²SCAN and HSE06 levels of a strained layer in VASP, 2 runs (32 atoms): 3,151 to 5,257 s each on 16 vCPUs (AMD EPYC).", "r²SCAN levels of a strained layer, without and with spin–orbit coupling, in VASP, 2 runs (32 atoms): 895 to 1,219 s each on 16 vCPUs (AMD EPYC).", "r²SCAN relaxation of the superlattice in VASP (128 atoms): 3,373 s on 60 vCPUs (Intel Xeon)."]}